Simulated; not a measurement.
{"series": "Reductive elimination of H–nPr from MH(nPr), in the gas", "what_changes": "the central atom, M", "about": "These values are gathered from the members' own records, and the series may have further members that aren't given here. A pair of members is compared in the methods that have both. The methods disagree on it if two put it in opposite orders, each by more than any stated margin, and it's otherwise too close to tell if one is within that margin. Signs are counted likewise. A percentage is null where the mean size is within the margin. Agreement between methods doesn't show that they're right.", "quantities": [{"quantity": "the reaction's enthalpy at 298 K, in kJ/mol", "methods_and_checks": ["Single points, in Gaussian bases, on PBE0-D3(BJ) structures, with shared vibrational and spin–orbit terms. CCSD(T) is in a triple-zeta basis, with MP2's correction to quadruple zeta. A member may never have been made. The check that follows covers only the members that are marked as within it. On 16 measured enthalpies of reductive elimination (of H2, CH4, SiH4 or a halogen, mostly from groups 13 and 14), ωB97M-V is off by a mean of 11 kJ/mol (3.7%), and passes the marks that were set beforehand."], "members": [{"member": "ZnH(nPr)", "ωB97M-V": -44.7, "PBE0-D3(BJ)": -43.3, "r²SCAN-D4": -28.1, "ωB97M(2)": -41.2, "CCSD(T)": -32.0}, {"member": "SeH(nPr)", "ωB97M-V": 147.8, "PBE0-D3(BJ)": 161.0, "r²SCAN-D4": 160.2, "ωB97M(2)": 157.2, "CCSD(T)": 152.2}, {"member": "TeH(nPr)", "note": "Te has a degenerate ground state, whose spin–orbit lowering (about 27 kJ/mol to first order) is treated only roughly, and may be missed in part or wholly. Every method shares that error.", "ωB97M-V": 62.8, "PBE0-D3(BJ)": 76.6, "r²SCAN-D4": 70.2, "ωB97M(2)": 72.2, "CCSD(T)": 70.1}], "agreement": {"margin": 4.0, "all methods": {"on_each_member's_sign": {"agree": 3, "disagree": 0}, "on_each_pair's_order": {"agree": 3, "disagree": 0}}, "PBE0-D3(BJ) against ωB97M-V": {"on_each_member's_sign": {"agree": 3, "disagree": 0}, "on_each_pair's_order": {"agree": 3, "disagree": 0}, "mean_difference": 9.47, "mean_absolute_difference_as_percent_of_the_mean_size": 11.1, "mean_absolute_difference_in_changes_between_members_as_percent_of_their_mean_size": 6.4}, "r²SCAN-D4 against ωB97M-V": {"on_each_member's_sign": {"agree": 3, "disagree": 0}, "on_each_pair's_order": {"agree": 3, "disagree": 0}, "mean_difference": 12.1, "mean_absolute_difference_as_percent_of_the_mean_size": 14.3, "mean_absolute_difference_in_changes_between_members_as_percent_of_their_mean_size": 4.8}, "ωB97M(2) against ωB97M-V": {"on_each_member's_sign": {"agree": 3, "disagree": 0}, "on_each_pair's_order": {"agree": 3, "disagree": 0}, "mean_difference": 7.43, "mean_absolute_difference_as_percent_of_the_mean_size": 8.7, "mean_absolute_difference_in_changes_between_members_as_percent_of_their_mean_size": 3.1}, "CCSD(T) against ωB97M-V": {"on_each_member's_sign": {"agree": 3, "disagree": 0}, "on_each_pair's_order": {"agree": 3, "disagree": 0}, "mean_difference": 8.13, "mean_absolute_difference_as_percent_of_the_mean_size": 9.6, "mean_absolute_difference_in_changes_between_members_as_percent_of_their_mean_size": 4.3}}}]}